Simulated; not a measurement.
{"formula": "FrKNaSb", "space_group": "P-3m1", "property": "relaxed structure and formation energy", "method": {"name": "r²SCAN+rVV10", "program": "dft", "known_error": "On compounds with a large volume per atom in our tests, it missed measured formation enthalpies by 0.06 eV per atom and volumes by 1.7% on average."}, "notes": ["The values with spin–orbit coupling rest on a further run, with no atom moved. All the others leave it out.", "The hull is built from a list of measured and predicted phases of these elements, in the same method. Most of those were relaxed by a learned potential and then loosely by DFT, which in a few left the potential's cell as it was.", "Our list of phases has no other structure of this formula, so none was compared.", "Nearly all the compounds of Fr from which the hull is built are copies of like elements' compounds, so a missing competing phase is likelier than usual.", "Francium has no stable isotope, so this crystal is radioactive.", "Without spin–orbit coupling, a narrow gap in r²SCAN+rVV10 of a compound of Sb, Te, Hg or Tl can be too wide as well as too narrow.", "With spin–orbit coupling a gap in r²SCAN+rVV10 is usually too narrow, so it needn't be nearer the real one than the gap without."], "caution": "Some of these results are doubtful; see the notes after them.", "values": {"formation_energy_eV_per_atom": -0.546, "energy_above_hull_meV_per_atom": 10, "band_gap_eV": 0.64, "gap_is_direct": true, "least_direct_gap_eV": 0.64, "density_g_per_cm3": 4.01, "volume_Å3_per_atom": 42.08, "magnetic_order": "none", "formation_energy_with_spin_orbit_eV_per_atom": -0.552, "band_gap_with_spin_orbit_eV": 0.49, "least_direct_gap_with_spin_orbit_eV": 0.49, "dimensions_of_bonding": 3, "is_polar": false, "nearest_neighbours_Å": {"Na–Sb": 3.27, "K–Sb": 3.65, "Fr–K": 3.91}, "neighbours": {"Fr": "1 K at 3.91 Å, 4 Sb (3 at 3.92 and 1 at 4.59 Å), 3 Na at 3.98 Å and 3 Fr at 4.07 Å", "K": "4 Sb (1 at 3.65 and 3 at 3.70 Å), 3 Na at 3.65 Å, 3 K at 3.78 Å and 1 Fr at 3.91 Å", "Na": "3 Sb at 3.27 Å, 3 K at 3.65 Å and 3 Fr at 3.98 Å", "Sb": "3 Na at 3.27 Å, 4 K (1 at 3.65 and 3 at 3.70 Å) and 4 Fr (3 at 3.92 and 1 at 4.59 Å)"}, "lowest_mixture_of_other_formulas": [{"formula": "KNa2Sb", "space_group": "Fm-3m", "share_of_atoms": 0.5, "formation_energy_eV_per_atom": -0.589, "structure_is_from": "the Materials Project"}, {"formula": "Fr3Sb", "space_group": "Fm-3m", "share_of_atoms": 0.25, "formation_energy_eV_per_atom": -0.488, "structure_is_by_analogy": true}, {"formula": "FrK2Sb", "space_group": "Fm-3m", "share_of_atoms": 0.25, "formation_energy_eV_per_atom": -0.56, "structure_is_by_analogy": true}], "energy_above_that_mixture_meV_per_atom": 10}, "structure": {"cell": {"a": 5.657, "c": 12.15}, "sites": [["Fr", "2d", "1/3", "2/3", 0.0997], ["K", "2d", "1/3", "2/3", 0.4214], ["Na", "2c", 0, 0, 0.2868], ["Sb", "2d", "1/3", "2/3", 0.7216]], "relaxed_in": "r²SCAN+rVV10", "before_relaxation": {"source": "a guess, made by putting other elements into another crystal's structure, with its cell estimated from like compounds, by learned potentials and a fit to DFT's volumes", "space_group": "P-3m1", "cell": {"a": 5.793, "c": 12.055}, "sites": [["Fr", "2d", "1/3", "2/3", 0.093], ["K", "2d", "1/3", "2/3", 0.4168], ["Na", "2c", 0, 0, 0.2756], ["Sb", "2d", "1/3", "2/3", 0.7315]]}}, "notes_on_the_results": {"notes": ["DFT reaches this structure both by itself and after a learned potential has taken the relaxation's first steps. No distortion of lower symmetry was looked for, except any that an order of spins or orbitals brings, so the crystal may be unstable against one.", "With a gap as narrow as this crystal's, r²SCAN+rVV10 can put the wrong valley lowest, as it does in Ge.", "The formation energy is relative to bcc Fr (a calculated form, as the solid has never been made), bcc K, bcc Na and rhombohedral Sb.", "The relaxed crystal is itself among the listed phases, one built by analogy with a form of CsKNaSb.", "No moments survive from a start with parallel spins.", "The band gap is direct, at Γ."]}, "run_times": {"relaxation_and_ground_state": ["The learned potential PET-MAD, first guess at the structure, which DFT may not use (8 atoms): 16 s on 4 vCPUs (AMD EPYC).", "r²SCAN+rVV10 single point, 3 runs (8 atoms): from 30 s (50 k-points) to 47 s (36 k-points, spin-polarised) on 4 vCPUs (Intel Xeon), summing to 1.9 min.", "r²SCAN+rVV10 relaxation, 3 runs (8 atoms): from 19 s (75 k-points, 2 steps) to 58 s (75 k-points, 8 steps) on 16 vCPUs (Intel Xeon), summing to 1.9 min.", "r²SCAN+rVV10 relaxation (8 atoms, 36 k-points, 4 steps): 90 s on 4 vCPUs (Intel Xeon).", "r²SCAN+rVV10 single point with band energies (8 atoms, 72 k-points, bands at 68 k-points): 19 s on 16 vCPUs (Intel Xeon).", "r²SCAN+rVV10 single point with band energies (8 atoms, 72 k-points, bands at 3 k-points): 36 s on 4 vCPUs (Intel Xeon).", "r²SCAN+rVV10+SOC single point with band energies, 2 runs (8 atoms, 50 k-points): 24 s (bands at 8 k-points) and 2.5 min (with a search for the band edges over many further k-points) on 16 vCPUs.", "Together these used 99 vCPU-minutes."]}}